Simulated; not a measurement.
{"formula": "RbOsF6", "space_group": "R-3m", "property": "effective masses", "method": {"name": "r²SCAN without spin–orbit coupling or phonons, as the bare bands' conductivity masses, averaged over each edge's carriers at 300 K", "program": "The DFT code and BoltzTraP2 26.3.1"}, "notes": ["A carrier's mass is the harmonic mean over directions.", "The distance to the next band is the least at one k-point, among the states within 0.1 eV of the edge.", "Spin–orbit coupling on its heavy atoms can change the masses markedly.", "The moments are held in their order, which a real crystal may have lost at 300 K. Another order, even of nearly the same energy, can halve or double a heavy mass.", "Values are capped at 50 mₑ. A heavier mass is only rough, and the interpolation's noise can make it far too light.", "The remaining notes are on the crystal's structure and ground state.", "With spin–orbit coupling a gap in r²SCAN is usually too narrow, so it needn't be nearer the real one than the gap without.", "The magnetic orders were compared without spin–orbit coupling, which is strong on Os, and can change which is lowest.", "r²SCAN can choose the wrong magnetic order, or give one to a crystal that really has none."], "caution": "Some of these results are doubtful; see the notes after them.", "structure": {"cell": {"a": 7.733, "c": 7.623}, "sites": [["Rb", "3a", 0, 0, 0], ["Os", "3b", 0, 0, 0.5], ["F", "18h", 0.1136, 0.8864, 0.6468]], "relaxed_in": "r²SCAN", "starting_structure": "a calculated one from the Alexandria database"}, "values": {"electron_mass_mₑ": "over 50", "electron_masses_by_direction_mₑ": {"in the ab plane": "over 50", "along c": "over 50"}, "electron_density_of_states_mass_mₑ": "over 50", "distance_to_the_next_conduction_band_of_its_spin_eV": 0.01, "hole_mass_mₑ": "over 50", "hole_masses_by_direction_mₑ": {"in the ab plane": "over 50", "along c": "over 50"}, "hole_density_of_states_mass_mₑ": "over 50", "distance_to_the_next_valence_band_of_its_spin_eV": 0.0}, "ground_state": {"method": "r²SCAN", "program": "dft", "energy_above_hull_meV_per_atom": 0, "magnetic_order": "antiferromagnetic"}, "notes_on_the_results": {"notes": ["Electrons: 720 mₑ in the ab plane and 400 along c, with a harmonic mean of 570. Their density-of-states mass, with all bands and valleys, is 57 mₑ. At the edge's own wavevector, the next band of its spin lies 0.02 eV higher. Among the states within 0.1 eV of the edge, that vertical distance falls to about 0.01 eV.", "Holes: 370 mₑ in the ab plane and 280 along c, with a harmonic mean of 330. Their density-of-states mass, with all bands and valleys, is 57 mₑ. At the edge's own wavevector, the next band of its spin lies 0.03 eV lower. Among the states within 0.1 eV of the edge, that vertical distance falls to zero.", "The gap of these bands, 2.28 eV, is well under HSE06's, 3.83, so their edges may be other states than the real ones, or have other shapes.", "The magnetic cell is twice as large as the crystal's primitive cell. That folds the bands, so the next band can be the same one, brought from another wavevector.", "The remaining notes are on the crystal's structure and ground state.", "Without a U, the gap in r²SCAN of a compound with moments on an open d shell can be several times too narrow."], "on_the_method": {"known_error": "We have no test on magnets or on bands as narrow as its electrons' and holes', whose masses depend strongly on the functional, and whose real carriers often hop as small polarons."}}, "run_times": {"this_property": ["r²SCAN single point with band energies, 4 runs (16 atoms, 175 k-points, spin-polarised): from 9 s (bands at 28 k-points) to 43 s (bands at 320 k-points) on 16 vCPUs (AMD EPYC), summing to 95 s.", "BoltzTraP2, band interpolation and Boltzmann transport (16 atoms, 12 bands, 31 irreducible k-points): 7 s on 4 vCPUs (Intel Xeon).", "Together these used 26 vCPU-minutes."]}}